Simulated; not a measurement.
{"reaction": "Co(C2Me2)(CO)2(NO) → Co(C2Me2)(CO)(NO) + CO", "what": "Loss of CO from (2-butyne)dicarbonyl(nitrosyl)cobalt as a neutral molecule, in the gas", "ligands": {"C2Me2": "2-butyne", "CO": "carbonyl", "NO": "nitrosyl"}, "about": "Each species is calculated as one uncharged molecule in vacuum, in its lowest form found, whatever its form in a real solid, liquid or vapour. Molecules are chosen to fill series, and some have never been made.", "series": ["Loss of CO from Co(CO)2(NO)Z (Z neutral) as a neutral molecule, in the gas"], "method": {"program": "The DFT code, in Gaussian basis sets, with all electrons and scalar relativity (X2C).", "structures": "Shapes, conformers and spins were searched with the learned potential OrbMol-v2. The lowest few of each spin were then relaxed in PBE0-D3(BJ), which also gave the harmonic vibrations. That used x2c-TZVPPall on C and H, and the energies' basis on other atoms.", "energies": "Single points on those structures, each with a search for lower electronic states, in x2c-TZVPPall (quadruple zeta from K on) with added diffuse functions, and with no counterpoise correction. Open shells are unrestricted, and so is a singlet where that lowers it. Each species has the spin that is lowest in ωB97M-V, which is the main method. ωB97M(2) is a double hybrid. Its second-order term can fail badly for a partly filled d shell, above all in the first row.", "thermal_terms": "An ideal gas at 1 bar, of rigid rotors with PBE0-D3(BJ)'s unscaled harmonic vibrations. The entropy of modes under about 100 cm⁻¹ is damped by Grimme's formula. Only one conformer counts, so entropies and free energies of floppy molecules are rough. All the methods share these terms, and the spin–orbit shift.", "charges_and_bond_orders": "Intrinsic charges and spin populations come from the DFT code's own form of intrinsic atomic orbitals, and bond orders are Wiberg–Mayer indices in similar orbitals.", "spin_orbit_coupling": "Only degenerate radicals' first-order lowering is counted, from their PBE0 orbitals, or for a free atom from the DFT code's built-in PBE atom."}, "check_against_measurements": "On 25 measured binding enthalpies of neutral ligands (mostly CO on transition metals, and amines and ethers on group 13), ωB97M-V is off by a mean of 13 kJ/mol (12%), and misses the marks that were set beforehand. Its changes between like molecules are 52% off, and 23 of the 27 clear ones have the right sign. The other methods' mean errors are PBE0-D3(BJ) 14% (a miss), r²SCAN-D4 17% (a miss), ωB97M(2) 27% (a miss), CCSD(T) 9.9% on 18. CCSD(T)'s leaves out 2 cases with a free Cu atom or opposed spins, withheld by a rule made after this check showed that such values can be far off.", "check_of_the_search": "Of 139 random reactions that were searched again, with 2.5 times the effort and other random starts, 0 of 263 species and 2 of 32 saddles came out over 4 kJ/mol lower. The largest fall in a barrier was 41 kJ/mol (13%). The reaction enthalpies moved by a mean of 0.1 kJ/mol (0.04%). That leaves out 1 whose repeat hadn't ended.", "doubts": ["Some of these results are doubtful; see the notes after them."], "products_less_reactants": {"enthalpy_at_298_K_kJ_per_mol": {"ωB97M-V": 47.6, "PBE0-D3(BJ)": 66.3, "r²SCAN-D4": 101.3, "ωB97M(2)": 120.3}, "agreement": "The 4 values agree on its sign. They span 73 kJ/mol, or 153% of ωB97M-V's.", "no_value": {"CCSD(T)": "A species has opposed spins, which this run wasn't set up to hold."}, "its_parts_kJ_per_mol": {"ωB97M-V electronic energy": 52.5, "spin–orbit shift": 0.0, "PBE0-D3(BJ) zero-point energy": -6.3, "heating to 298 K": 1.4}, "PBE0-D3(BJ)_entropy_at_298_K_J_per_mol_K": 144, "ωB97M-V_Gibbs_energy_at_1_bar_kJ_per_mol": {"298 K": 5, "500 K": -25, "700 K": -53}, "D3(BJ)_dispersion's_part_of_PBE0's_value_kJ_per_mol": 9.4}, "the_broken_bond_in_PBE0-D3(BJ)": {"ligand": "CO", "distances_Å": {"Co–C": 1.782}, "bond_order": 0.74, "relaxed_force_constant_N_per_m": 245, "ligand's_intrinsic_charge_e": -0.18, "ligand's_Bader_charge_e": -0.18, "electronic_energy_to_part_the_unrelaxed_fragments_kJ_per_mol": 174, "their_relaxation_afterwards_kJ_per_mol": {"the rest": -102, "the ligand": -1}}, "ceilings_on_the_rate": {"method": "A rough ceiling, as no path was searched: the equilibrium constant, times the rate at which the two products would rejoin if every collision of hard spheres 5 Å across did so, and at most kT/h. A barrier to rejoining, a change of spin or the need to line up makes the real rate lower, perhaps by powers of ten. It's the forward rate alone, in the high-pressure limit, so a small molecule at a reactor's pressure can be far slower, and a surface far faster. The rates aren't checked against measurements, and an error of 10 kJ/mol changes one 8-fold at 300 °C. The methods share their entropies, whose error can be tenfold too, and isn't in the spread.", "200 °C": {"log10_of_the_rate_per_s": {"ωB97M-V": 12.2, "PBE0-D3(BJ)": 10.1, "r²SCAN-D4": 6.3, "ωB97M(2)": 4.2}, "spread_across_methods_in_powers_of_ten": 8.0, "in_ωB97M-V": {"set_by": "the products' parting", "ΔH_kJ_per_mol": 46, "log10_of_the_prefactor_of_exp(−ΔH/RT)_per_s": 17.2}}, "300 °C": {"log10_of_the_rate_per_s": {"ωB97M-V": 13.0, "PBE0-D3(BJ)": 11.3, "r²SCAN-D4": 8.2, "ωB97M(2)": 6.4}, "spread_across_methods_in_powers_of_ten": 6.6, "in_ωB97M-V": {"set_by": "the products' parting", "ΔH_kJ_per_mol": 45, "log10_of_the_prefactor_of_exp(−ΔH/RT)_per_s": 17.1}}, "400 °C": {"log10_of_the_rate_per_s": {"ωB97M-V": 13.1, "PBE0-D3(BJ)": 12.2, "r²SCAN-D4": 9.5, "ωB97M(2)": 8.0}, "spread_across_methods_in_powers_of_ten": 5.2, "at the cap that kT/h sets": ["ωB97M-V"]}}, "species": [{"species": "Co(C2Me2)(CO)2(NO)", "name": "(2-butyne)dicarbonyl(nitrosyl)cobalt", "formula": "C6H6CoNO3", "spin": "singlet", "⟨S²⟩_in_ωB97M-V": 0.756, "starts_relaxed": {"by the learned potential": 24, "by DFT, until clearly higher": 2}, "in_PBE0-D3(BJ)": {"bonds_to_the_centre": [{"ligand": "C2Me2", "count": 1, "binds": "by 2 of its 2 possible donor atoms", "distances_Å": {"Co–C": [2.127, 2.129]}, "sum_of_those_bonds'_orders": 0.46, "ligand's_intrinsic_charge_e": -0.09}, {"ligand": "CO", "count": 2, "distances_Å": {"Co–C": 1.782}, "bond_order": 0.74, "relaxed_force_constant_N_per_m": 245, "ligand's_intrinsic_charge_e": -0.18}, {"ligand": "NO", "count": 1, "distances_Å": {"Co–N": 1.686}, "bond_order": 0.95, "relaxed_force_constant_N_per_m": 250, "ligand's_intrinsic_charge_e": -0.31}], "angles_degrees": {"C–Co–C": [102], "C–Co–C2Me2": [106], "C–Co–N": [113], "C2Me2–Co–N": [116]}, "centre's_charge_e": {"intrinsic": 0.77, "Bader": 0.72}, "centre's_intrinsic_spin_population": 1.06, "dipole_moment_D": 3.38, "highest_filled_level_eV": -6.3, "orbital_gap_eV": 4.79, "zero_point_energy_kJ_per_mol": 288.6, "entropy_at_298_K_J_per_mol_K": 491, "strongest_harmonic_infrared_bands_[cm⁻¹,km/mol]": [[410, 44], [1046, 55], [1868, 1157], [2100, 964], [2143, 589]], "atoms_Å": "Co 0.000 0.000 0.000; C 1.332 -1.759 -2.314; C 1.447 -0.590 -1.446; C 1.885 0.417 -0.891; C 2.759 1.523 -0.508; H 0.496 -1.652 -3.007; H 1.161 -2.664 -1.729; H 2.248 -1.889 -2.895; H 2.295 2.485 -0.730; H 2.972 1.499 0.562; H 3.704 1.462 -1.052; C -1.349 -0.545 -1.029; O -2.230 -0.882 -1.666; C -0.371 1.731 0.201; O -0.635 2.829 0.343; N 0.095 -0.828 1.465; O -0.130 -1.287 2.506"}}, {"species": "Co(C2Me2)(CO)(NO)", "name": "(2-butyne)(carbonyl)(nitrosyl)cobalt", "formula": "C5H6CoNO2", "spin": "singlet", "⟨S²⟩_in_ωB97M-V": 0.839, "starts_relaxed": {"by the learned potential": 24, "by DFT, until clearly higher": 1}, "in_PBE0-D3(BJ)": {"bonds_to_the_centre": [{"ligand": "C2Me2", "count": 1, "binds": "by 2 of its 2 possible donor atoms", "distances_Å": {"Co–C": [1.898, 1.93]}, "sum_of_those_bonds'_orders": 0.87, "ligand's_intrinsic_charge_e": -0.29}, {"ligand": "CO", "count": 1, "distances_Å": {"Co–C": 1.778}, "bond_order": 0.74, "relaxed_force_constant_N_per_m": 269, "ligand's_intrinsic_charge_e": -0.15}, {"ligand": "NO", "count": 1, "distances_Å": {"Co–N": 1.661}, "bond_order": 0.99, "relaxed_force_constant_N_per_m": 343, "ligand's_intrinsic_charge_e": -0.29}], "angles_degrees": {"C–Co–C2Me2": [111], "C–Co–N": [115], "C2Me2–Co–N": [133]}, "centre's_charge_e": {"intrinsic": 0.73, "Bader": 0.72}, "centre's_intrinsic_spin_population": 1.14, "dipole_moment_D": 2.93, "highest_filled_level_eV": -6.28, "orbital_gap_eV": 4.47, "zero_point_energy_kJ_per_mol": 268.8, "entropy_at_298_K_J_per_mol_K": 438, "strongest_harmonic_infrared_bands_[cm⁻¹,km/mol]": [[374, 44], [1047, 59], [1895, 1045], [2130, 811], [3048, 52]], "atoms_Å": "Co 0.000 0.000 0.000; C -1.734 -1.579 2.149; C -0.504 -1.137 1.475; C 0.753 -1.122 1.333; C 2.114 -1.527 1.710; H -2.394 -2.098 1.453; H -1.505 -2.254 2.976; H -2.289 -0.726 2.544; H 2.715 -0.654 1.970; H 2.103 -2.210 2.563; H 2.612 -2.021 0.874; C -1.693 0.415 -0.351; O -2.790 0.653 -0.536; N 1.125 0.709 -0.994; O 1.885 1.223 -1.703"}}, {"species": "CO", "name": "carbon monoxide", "formula": "CO", "smiles": "[C-]#[O+]", "spin": "singlet"}], "notes_on_the_results": {"doubts": ["Without the double hybrid the functionals' values of the reaction energy still span 54 kJ/mol, and no CCSD(T) decides between them.", "In ωB97M-V, Co(C2Me2)(CO)2(NO) is a mixture of spins (⟨S²⟩ is 0.76, against 0.00 for a pure singlet), and its energy isn't corrected for that.", "The DFT code warned of Co(C2Me2)(CO)2(NO) in r²SCAN-D4 (changed spin), so that method's value is less sure.", "In ωB97M-V, Co(C2Me2)(CO)(NO) is a mixture of spins (⟨S²⟩ is 0.84, against 0.00 for a pure singlet), and its energy isn't corrected for that.", "The DFT code warned of Co(C2Me2)(CO)(NO) in r²SCAN-D4 (changed spin), so that method's value is less sure."]}, "run_times": ["search over shapes, conformers and spins, with the learned potential OrbMol-v2, 3 runs (2 to 17 atoms): 11 to 238 s each on 4 vCPUs (AMD EPYC, Intel Xeon).", "PBE0-D3(BJ) relaxations and vibrations, in the DFT code, 2 runs (15 to 17 atoms): 446 to 1,257 s each on 8 vCPUs (AMD EPYC).", "single points in four functionals, with PBE0's charges and bond orders, in the DFT code, 2 runs (15 to 17 atoms): 225 to 489 s each on 8 vCPUs (AMD EPYC).", "PBE0-D3(BJ) relaxations and vibrations, in the DFT code (2 atoms): 6 s on 4 vCPUs (AMD EPYC).", "single points in four functionals, with PBE0's charges and bond orders, in the DFT code (2 atoms): 9 s on 4 vCPUs (AMD EPYC).", "CCSD(T) in a triple-zeta basis, and MP2 in a quadruple-zeta one, in the DFT code, 2 runs (17 atoms): 1,389 to 2,281 s each on 32 vCPUs (AMD EPYC).", "CCSD(T) in a triple-zeta basis, and MP2 in a quadruple-zeta one, in the DFT code, 2 runs (15 atoms): 1,625 to 1,856 s each on 16 vCPUs (AMD EPYC).", "CCSD(T) in a triple-zeta basis, and MP2 in a quadruple-zeta one, in the DFT code (2 atoms): 3 s on 4 vCPUs (AMD EPYC).", "PBE0-D3(BJ) single points of the two unrelaxed fragments, in the DFT code (15 atoms): 124 s on 4 vCPUs (AMD EPYC)."]}